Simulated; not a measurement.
{"formula": "PrFe4Sb12", "space_group": "Im-3", "property": "magnetic ground state among collinear orders", "method": {"name": "r²SCAN", "program": "our DFT code", "known_error": "On metals of V to Ni other than oxides and halides in our tests, it told rightly whether a magnet has a net moment or is an antiferromagnet in 82 of 96, made strong magnets' net moments 14% too large on average, and gave moments to 13 of 22 that have no magnetic order. Its competing phases and elements may have used any of our builds. Put on one zero, their energies agreed within 0.13 meV per atom in nine of ten, but about one magnetic run in fifty ended in another state."}, "notes": ["The moments are spins alone, and a site's is that within a sphere whose radius is about 0.4 of its atom's shortest bond.", "The values with spin–orbit coupling rest on a further run, with no atom moved and the spins started along c. All the others leave it out. That run, and the one without it on the same k-points, are VASP's in r²SCAN, since our DFT code can't add it with our PAW files that hold 4f electrons in the core. VASP's hold them there too.", "Pr is calculated as trivalent, with its 4f electrons held in the core, so their moment and levels are left out. Its PAW file is pslibrary's, regenerated with an added f projector that was set by agreement with VASP.", "r²SCAN puts the magnetic metals Cr, Fe and Co too low in energy beside many of their compounds, so one that has been made can seem unstable, most of all where that element is among its competing phases.", "Plain r²SCAN's moments in the antiferromagnetic metals that we tested were about right where the measured ones are large, but 1 to 2 μB too high where those are about 2 μB or less. Plain r²SCAN also gives moments, small or large, to many metals that have no magnetic order.", "The ground state's values with spin–orbit coupling are our DFT code's without it, plus the changes that VASP finds in r²SCAN, since our DFT code can't add it with our PAW files that hold 4f electrons in the core."], "caution": "Some of these results are doubtful; see the notes after them.", "values": {"magnetic_order_without_4f_moments": "antiferromagnetic", "kind_of_order_is_decided_in_this_method": true, "net_moment_without_4f_moments_μB_per_formula_unit": 0.0, "site_moments_without_4f_moments_μB": {"Fe": [1.23, -1.23]}, "with_spin_orbit": {"sizes_of_spin_moments_without_4f_moments_μB": {"Fe": 1.17}}, "without_it_on_the_same_k_points": {"sizes_of_spin_moments_without_4f_moments_μB": {"Fe": 1.24}}, "list_of_orders": [{"order": "the ground state's order (spins opposed in all of the Fe–Fe pairs at 4.57 Å)", "energy_meV_per_magnetic_atom": -23}, {"order": "spins opposed in 1/3 of the Fe–Fe pairs at 4.57 Å (1.0 μB on Fe)", "energy_meV_per_magnetic_atom": -11.4}, {"order": "spins opposed in half of the Fe–Fe pairs at 4.57 Å (0.9 μB on Fe)", "energy_meV_per_magnetic_atom": -9.0}, {"order": "spins opposed in 2/3 of the Fe–Fe pairs at 4.57 Å", "energy_meV_per_magnetic_atom": -5.5}, {"order": "parallel spins (0.6 μB on Fe)", "energy_meV_per_magnetic_atom": 0}]}, "structure": {"cell": {"a": 9.18}, "sites": [["Pr", "2a", 0, 0, 0], ["Fe", "8c", 0.25, 0.25, 0.25], ["Sb", "24g", 0, 0.1608, 0.3358]], "relaxed_in": "r²SCAN", "starting_structure": "a calculated one from the Materials Project"}, "ground_state": {"method": "r²SCAN", "program": "our DFT code", "energy_above_hull_meV_per_atom": 60}, "notes_on_the_results": {"notes": ["By their coarse meshes of k-points, the list's energies can be several meV off.", "Spins are opposed in all of the Fe–Fe pairs at 4.59 Å and in none at 6.49 Å. The spins form alternating (111) layers, 2.7 Å apart.", "This is the lowest state found from 11 collinear starts. The list's distances and energies, per Fe, are from rougher runs with fewer k-points, on the structure relaxed from parallel spins. With the two compared states relaxed and with the full k-points, this state lies 28 meV per Fe below parallel spins. The list leaves out the state without moments, which lies at +52."]}}